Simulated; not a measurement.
{"formula": "AgV3O8", "space_group": "P2_1/m", "property": "electronic permittivity and Born charges", "method": {"name": "HSE06 perturbation theory, with the ions held, on the structure from r²SCAN", "program": "dft", "known_error": "In our tests of HSE06 on 19 crystals without moments, the electronic permittivity was typically 2% from the measured one, and at worst 35% too low."}, "notes": ["The indices and the reflectance, at normal incidence, hold well below the gap and above the vibrations, and the polarisability is by Clausius and Mossotti's relation. A single permittivity is a mean over directions, and the single index and the reflectance follow from the mean electronic permittivity. The principal indices are listed lowest first, and the birefringence is their spread.", "Tensors have x along a and y in the plane of a and b, and a Born tensor is that of the atom at its site's listed position, with a row for each direction of the field. An element's sites are numbered in the structure's order.", "The remaining notes are on the crystal's structure and ground state.", "r²SCAN puts Cu's and Ag's filled d levels too high, so such a compound's gap is typically 0.8 to 1.5 eV too narrow, and can close."], "caution": "Some of these results are doubtful; see the notes after them.", "values": {"electronic_permittivity": 5.19, "refractive_index": 2.28, "principal_refractive_indices": [2.038, 2.349, 2.43], "birefringence": 0.392, "reflectance_below_the_gap": 0.152, "electronic_polarisability_Å3_per_formula_unit": 20.8, "electronic_permittivity_tensor": [[4.16, 0, -0.1], [0, 5.52, 0], [-0.1, 0, 5.9]], "born_charges_e": [{"site": "Ag", "mean": 1.36, "tensor": [[1.51, 0, -0.31], [0, 1.16, 0], [0.12, 0, 1.4]]}, {"site": "V1", "mean": 4.91, "tensor": [[3.22, 0, 0.53], [0, 5.7, 0], [0.41, 0, 5.83]]}, {"site": "V2", "mean": 5.95, "tensor": [[2.95, 0, 0.68], [0, 7.48, 0], [-1.48, 0, 7.42]]}, {"site": "V3", "mean": 5.21, "tensor": [[3.33, 0, -0.29], [0, 6.73, 0], [1.0, 0, 5.57]]}, {"site": "O1", "mean": -2.85, "tensor": [[-1.51, 0, -0.17], [0, -5.72, 0], [-0.34, 0, -1.32]]}, {"site": "O2", "mean": -2.9, "tensor": [[-1.23, 0, -0.51], [0, -5.98, 0], [-0.16, 0, -1.47]]}, {"site": "O3", "mean": -2.47, "tensor": [[-1.67, 0, -0.68], [0, -4.77, 0], [-0.65, 0, -0.96]]}, {"site": "O4", "mean": -1.4, "tensor": [[-1.68, 0, -0.67], [0, -0.54, 0], [-0.9, 0, -1.97]]}, {"site": "O5", "mean": -2.45, "tensor": [[-0.75, 0, -0.28], [0, -1.16, 0], [-0.31, 0, -5.44]]}, {"site": "O6", "mean": -1.46, "tensor": [[-1.45, 0, 1.16], [0, -0.85, 0], [1.14, 0, -2.08]]}, {"site": "O7", "mean": -1.53, "tensor": [[-1.55, 0, 0.92], [0, -0.89, 0], [1.47, 0, -2.15]]}, {"site": "O8", "mean": -2.38, "tensor": [[-1.16, 0, -0.36], [0, -1.16, 0], [-0.32, 0, -4.83]]}]}, "structure": {"cell": {"a": 7.245, "b": 3.559, "c": 12.131, "beta": 107.24}, "sites": [["Ag", "2e", 0.1879, 0.25, 0.184], ["V", "2e", 0.6839, 0.25, 0.042], ["V", "2e", 0.7395, 0.25, 0.3078], ["V", "2e", 0.8819, 0.25, 0.5766], ["O", "2e", 0.0456, 0.25, 0.4293], ["O", "2e", 0.1772, 0.25, 0.6742], ["O", "2e", 0.3983, 0.25, 0.9592], ["O", "2e", 0.524, 0.25, 0.2218], ["O", "2e", 0.6914, 0.25, 0.4484], ["O", "2e", 0.7823, 0.25, 0.6794], ["O", "2e", 0.8024, 0.25, 0.9473], ["O", "2e", 0.855, 0.25, 0.1752]], "relaxed_in": "r²SCAN", "starting_structure": "a calculated one from the Materials Project"}, "ground_state": {"method": "r²SCAN", "program": "dft", "energy_above_hull_meV_per_atom": 0, "magnetic_order": "none"}, "notes_on_the_results": {"notes": ["Where the gap without exact exchange is narrow or closed, as it is here, HSE06's electronic permittivity can be far off.", "The structure's stability wasn't tested in HSE06. In r²SCAN a vibration at Γ is imaginary, at 24i cm⁻¹."]}, "run_times": {"this_property": ["HSE06 single point (24 atoms, 24 k-points): 44 s on 16 vCPUs (Intel Xeon).", "HSE06 DFPT permittivity and Born charges with their ground state (24 atoms, 24 k-points, further k-points of its own for the field's response): 2.8 min on 32 vCPUs (Intel Xeon).", "Together these used 1.7 vCPU-hours."]}}